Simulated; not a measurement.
{"step": "CH3C(CH2)CH3* → CH3C(CH2)CH2* + H*", "face": "NiAl(100)", "about": "Part of a network of reactions for the thermal atomic layer deposition of NiAl on itself. The slab was cut from the crystal at rev-vdW-DF2's lattice (a = 2.881 Å), and is 8.6 Å thick, with its lowest 57% of atoms held and Al outermost. In rev-vdW-DF2 its surface energy is 26% above that of the lowest face that was tried, (110), at chemical potentials midway between those of the film's equilibria with its two neighbouring solids. In rev-vdW-DF2's tests of this slab with Cl, CO and an adatom, a finer k-mesh than the energies' moved an energy of adsorption by up to 0.02 eV (1.4%), a wider cell (where the site was the same) by 0.007 eV (0.4%), and more held layers by 0.03 eV (1.9%), where the percentages are of those energies' mean size.", "method": "Plane-wave PAW DFT in our DFT code. rev-vdW-DF2 made the structures and vibrations, from starts that learned potentials proposed, and r²SCAN+rVV10, optB88-vdW and RPBE are single points on those structures. optB88-vdW is close kin to rev-vdW-DF2, so their agreement shows little, and RPBE has no dispersion, so it binds large fragments too weakly. A star marks what is adsorbed. Each fragment is alone in its cell on a clean face, where a film that grows is crowded and rough. Energies are electronic, with no zero-point energy unless they say so. The slab is Al48Ni36, with its lowest 48 atoms held, in a cell of 1.00 nm² by 27.5 Å, with a dipole correction. Its k-mesh is 2×2 shifted for structures and 3×3 shifted for energies, which are extrapolated from a Gaussian smearing of 0.2 eV. Each energy had a search for lower electronic states. rev-vdW-DF2's also tested for a magnet, and the other methods have spin only where it found one. Wavenumbers are with the slab held still, so by the reduced mass the stretch of a bond to one of its atoms is too low, by up to about half where that atom is much the lighter. Reactants and products are each at their lowest found, and apart, from runs that aren't among those timed here. Free molecules and solids were relaxed in rev-vdW-DF2 too, in cells and meshes of their own, and each method has one cutoff for them and the slab. Atoms count as bonded within 1.22 times the sum of their covalent radii plus 0.1 Å, and hollows of different stacking aren't told apart.", "search": "The learned potential PET-MAD began 18 scans and 40 guesses with the bonds half made, and refined the lowest, which it also tried at 24 other places. Another learned potential climbed from 32 copies of the lowest tops. DFT tried 2 of the lowest paths, and a lower one may exist. Moves between sites and conformers are taken to be faster than the step. One calculator jumped between all these structures, which is the likely cause of any warning on its trajectory's energy.", "known_errors": ["Against 15 barriers of small molecules on Ru, Rh, Ir and NiAl, derived from measurements (three are those of functionals that match molecular beams, one of them RPBE), the mean absolute error was 0.41 eV (46% of the mean size) in rev-vdW-DF2, 0.50 (55%) in r²SCAN+rVV10, 0.35 (39%) in optB88-vdW and 0.16 (18%) in RPBE. On average rev-vdW-DF2 put the 7 from the gas 0.56 eV (77%) too low, the 5 splittings on the surface 0.29 eV (31%) too low and the 3 recombinations 0.28 eV (22%) too high. In rev-vdW-DF2, 29 differences between them of over 0.2 eV (0.87 on average) were 58% off, and 86% had the right sign. So rev-vdW-DF2 missed our pass mark (0.2 eV and 25%, with differences under 50% off and 85% right in sign). RPBE met it. Trends between faces are barely tested. No measured case had a halogen, a precursor or a large ligand, or was on Mo or a silicide.", "A random 162 steps were searched again on PET-MAD alone, about three times as hard and from another seed. In rev-vdW-DF2 its top was over 0.1 eV lower (about 14% of a typical barrier) in 24, and that much higher in 11. Only 10 of the lower ones were converged saddles that lead to the products, and those were at most 0.5 eV lower.", "As a test of the program alone, VASP made r²SCAN+rVV10 single points on the same structures for 1099 steps of smaller fragments without spin. Its barriers differed from our DFT code's by a mean 0.004 eV (0.6% of their mean size), and by at most 0.03."], "outcome": "The top is a saddle that was converged on DFT's forces, with a negative curvature along its mode. DFT relaxations from its two sides gave the structures before and after it. Those could stop at 0.05 eV/Å, so either may be a shelf and no true minimum.", "top_above_the_reactants_eV": {"rev-vdW-DF2": 1.05, "r²SCAN+rVV10": 1.1, "optB88-vdW": 1.1, "RPBE": 1.18, "range": "0.13 eV, 12% of their mean size (0.05 eV without RPBE)"}, "top_above_the_free_molecule_eV": {"rev-vdW-DF2": -0.55, "r²SCAN+rVV10": -0.58, "optB88-vdW": -0.57, "RPBE": 0.51, "range": "1.09 eV, 197% of their mean size (0.03 eV without RPBE)", "signs": "differ, but only by RPBE's"}, "reaction_energy_eV": {"rev-vdW-DF2": -0.38, "r²SCAN+rVV10": -0.39, "optB88-vdW": -0.43, "RPBE": -0.28, "range": "0.15 eV, 41% of their mean size (0.05 eV without RPBE)", "signs": "agree"}, "rates": {"about": "By transition-state theory, at kT/h over the highest in free energy of the top and the two sides, with no tunnelling, diffusion or count of equivalent paths. Where two fragments meet, a constant is per site, and is to be multiplied by both coverages. The adsorbate's atoms vibrate harmonically on a rigid slab, with imaginary modes and those under 50 cm⁻¹ raised to that, which understates the entropy of what is loosely bound.", "°C": [200, 300, 400], "forward": {"rev-vdW-DF2_zero_point_change_to_the_top_eV": -0.18, "rev-vdW-DF2_prefactor_over_the_top_at_300_°C_per_s": "1.3e+12", "log10_rate_constant_per_s": {"rev-vdW-DF2": [2.8, 4.5, 5.7], "r²SCAN+rVV10": [2.3, 4.0, 5.3], "optB88-vdW": [2.3, 4.0, 5.3], "RPBE": [1.4, 3.3, 4.7], "range": [1.4, 1.2, 1.0], "range_without_RPBE": [0.5, 0.5, 0.4]}}, "backward": {"rev-vdW-DF2_zero_point_change_to_the_top_eV": -0.04, "rev-vdW-DF2_prefactor_over_the_top_at_300_°C_per_s": "5.4e+12", "log10_rate_constant_per_s": {"rev-vdW-DF2": [-2.1, 0.5, 2.4], "r²SCAN+rVV10": [-2.8, 0.0, 1.9], "optB88-vdW": [-3.2, -0.4, 1.6], "RPBE": [-2.4, 0.3, 2.1], "range": [1.1, 0.9, 0.8], "range_without_RPBE": [1.1, 0.9, 0.8]}}, "from_the_gas": {"about": "Of an ideal gas that is trapped at every collision, and then either leaves or takes this step, on 15 sites a nm².", "collisions_per_site_and_s_at_10_Pa": [11000.0, 9800.0, 9000.0], "log10_chance_per_collision": {"rev-vdW-DF2": [0.0, 0.0, -0.3], "r²SCAN+rVV10": [0.0, 0.0, -0.2], "optB88-vdW": [0.0, 0.0, -0.2], "RPBE": [-9.0, -8.3, -7.8], "range": [9.0, 8.3, 7.6], "range_without_RPBE": [0.0, 0.0, 0.1]}}}, "in_rev-vdW-DF2": {"apart": {"CH3C(CH2)CH3*": "C to 1 Al (×2)", "CH3C(CH2)CH2*": "C to 1 Al (×3)", "H*": "H to 1 Al"}, "along_the_path": {"before": {"eV_against_the_top_on_the_structures_mesh": -1.06, "parting_C9–H11_Å": 1.11, "bonded": "C to 1 Al (×2)"}, "top": {"eV_against_the_top_on_the_structures_mesh": 0.0, "parting_C9–H11_Å": 1.57, "bonded": "C to 1 Al (×3); H to 2 Al"}, "after": {"eV_against_the_top_on_the_structures_mesh": -1.22, "parting_C9–H11_Å": 3.06, "bonded": "C to 1 Al (×3); H to 1 Al"}}, "at_the_top": {"bonds_to_the_slab_Å": {"C1–Al(s)": [2.03], "C4–Al(s)": [2.06], "C9–Al(s)": [2.21], "H11–Al(s)": [1.84, 1.91]}, "own_bonds_Å": {"C1–C4": 1.55, "C4–C5": 1.54, "C4–C9": 1.52}, "bader_charge_e": -2.1, "bader_charges_e": {"C1": -0.65, "C4": -0.52, "C5": 0.02, "C9": -0.43}, "work_function_eV": {"clean": 4.22, "with_it": 4.19}, "largest_move_of_a_slab_atom_Å": 0.16, "wavenumbers_cm-1": "1242i 122 131 178 207 267 309 344 411 464 551 596 686 736 802 915 962 985 996 1005 1073 1129 1165 1242 1343 1369 1405 1422 1431 2810 2880 2883 2906 2935 2942 2964", "structure_Å": "C1 0.00 0.00 2.03; H2 0.77 -0.66 2.47; H3 -0.89 -0.08 2.68; C4 0.56 1.45 1.98; C5 1.61 1.69 3.08; H6 1.16 1.56 4.08; H7 2.44 0.96 2.99; H8 2.04 2.70 3.02; C9 -0.54 2.50 2.09; H10 -0.11 3.52 2.20; H11 -1.69 1.85 1.25; H12 -1.23 2.36 2.95; Al(s) -0.31 -0.70 0.15; Al(s) 1.33 1.63 0.08; Al(s) -1.12 3.11 0.05; Al(s) -2.71 0.87 -0.03"}}, "notes": ["No barrier was sought between the gas and its adsorbed state."], "run_times": ["a search for a fragment's poses with the learned potential PET-MAD (96 atoms): 370 s on 16 vCPUs (AMD EPYC).", "a search for a step's saddles with the learned potential PET-MAD (96 atoms): 1,177 s on 16 vCPUs (AMD EPYC).", "rev-vdW-DF2 search for a saddle and its ends in our DFT code, with the learned potential PET-MAD choosing the steps (96 atoms): 1,172 s on 16 vCPUs (Intel Xeon).", "rev-vdW-DF2 relaxation of a slab in our DFT code (84 atoms): 53 s on 16 vCPUs (Intel Xeon).", "rev-vdW-DF2 single point on a slab in our DFT code, with a search for lower electronic states, 3 runs (84 to 96 atoms): 37 to 294 s each on 16 vCPUs (AMD EPYC, Intel Xeon).", "r²SCAN+rVV10 single point on a slab in our DFT code, with a search for lower electronic states, 2 runs (84 to 96 atoms): 127 to 130 s each on 16 vCPUs (AMD EPYC).", "optB88-vdW single point on a slab in our DFT code, with a search for lower electronic states, 2 runs (84 to 96 atoms): 73 to 96 s each on 16 vCPUs (Intel Xeon).", "RPBE single point on a slab in our DFT code, with a search for lower electronic states, 2 runs (84 to 96 atoms): 44 to 51 s each on 16 vCPUs (Intel Xeon).", "searches for saddles and their ends with a learned potential, and not DFT (96 atoms): 20 s on one shared H100.", "rev-vdW-DF2 force constants of an adsorbate by finite differences in our DFT code, 2 runs (96 atoms): 502 to 884 s each on 16 vCPUs (AMD EPYC, Intel Xeon)."]}